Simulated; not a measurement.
{"material": "amorphous Ti₄₆Ge₃₃Ta₂₁ oxide", "family": "optical oxide films and glasses", "design": {"base": "Ti", "second": "Ge", "second_percent": 33, "third": "Ta", "third_percent": 21, "fourth": null, "fourth_percent": 0}, "nominal_atomic_percent": {"Ge": 10.63, "O": 67.79, "Ta": 6.76, "Ti": 14.81}, "method": "The learned potential PET-MAD-S 1.6 cooled 6 melts of about 100 atoms (starting temperature 3100 to 4200 K) at 67 to 92 K/ps, with its pressure corrected to DFT's, to 45% of their starting temperature, and then to 300 K in a few ps. r²SCAN+rVV10 then relaxed each glass's atoms and volume at 0 K. Springs kept the hot anions from pairing. So fast a quench leaves more disorder than a real glass has, and the composition may really crystallise or unmix. VASP then calculated the cells in r²SCAN+rVV10 at one k-point, without spin. A cell counts as relaxed if no force is over 0.15 eV/Å. A learned potential proposes how the ions follow a strain or a field, and directions in which it slides are pinned. That can leave one cell's modulus a fifth too high. The moduli are Voigt's averages, an upper bound. Neighbours are counted within 1.32 times the cation's usual distance to its three nearest anions, and their means are over the cations. The mean bond length averages each kind of bond's median. The formation energy is from the elements' crystals and molecules, whose runs had their own cutoff and k-meshes, with no correction. The electrons' responses are plain r²SCAN's. The spectrum is of independent electrons on a finer mesh, with the empty bands raised by HSE06's shift. Tauc's line is fitted where α is 30,000 to 200,000 per cm, and no gap is given where it ends well below the cells' lowest transitions. The index is at 633 nm, from ε∞ in a finite field, with that spectrum's dispersion.", "check_against_measurements": {"summary": "Against measurements on dense films and bulk glasses of oxides and oxynitrides, this method's mean error, and its root-mean-square error in a change, were: density 1% low and 5% (45 cases); Young's modulus 18% low and 21% (29 cases); index 1% high and 3% (34 cases); dielectric constant κ 3% low and 37% (76 cases); Tauc gap 13% low and 23% (31 cases, and 1 with no value). Over amorphous materials of all sorts, they were 1% high and 2% for 50 bond lengths, and 1% high and 13% for 53 coordination numbers. No formation energy or thermal conductivity was compared.", "properties": {"density": {"bar": "met", "least_change_taken_as_resolved": "12%"}, "Young's modulus": {"bar": "missed, with an error in a change of 21% (23% among films), against a bar of 11% and 64% for predicting no change", "least_change_taken_as_resolved": "26%"}, "refractive index": {"bar": "missed, with an error in a change of 4.1% among films, against a bar of 3.5% and 19% for predicting no change", "least_change_taken_as_resolved": "7%"}, "dielectric constant κ": {"bar": "missed, with an error in a change of 37% (45% among films), against a bar of 15% and 90% for predicting no change", "least_change_taken_as_resolved": "57%"}, "Tauc gap": {"bar": "missed, with an error in a change of 23%, against a bar of 9% and 39% for predicting no change", "least_change_taken_as_resolved": "26%"}, "mean bond length": {"bar": "missed, with an error in a change of 2.7% among films, against a bar of 2% and 22% for predicting no change", "least_change_taken_as_resolved": "4%"}, "mean coordination number": {"bar": "missed, with an error in a change of 13% (15% among films), against a bar of 10% and 69% for predicting no change", "least_change_taken_as_resolved": "17%"}}}, "density_g_per_cm3": {"mean": 4.688, "standard_error": 0.071, "cells": 6}, "youngs_modulus_gpa": {"mean": 84.202, "standard_error": 4.428, "cells": 6}, "refractive_index": {"mean": 2.048, "standard_error": 0.014, "cells": 4}, "static_dielectric_constant": {"mean": 15.032, "standard_error": 0.391, "cells": 4}, "tauc_gap_ev": {"mean": 4.432, "standard_error": 0.078, "cells": 4}, "mean_coordination": {"mean": 5.041, "standard_error": 0.041, "cells": 6}, "mean_bond_length_angstrom": {"mean": 1.881, "standard_error": 0.005, "cells": 6}, "formation_energy_ev_per_atom": {"mean": -2.712, "standard_error": 0.012, "cells": 6}, "reuss_lower_bound_on_youngs_modulus_gpa": 80.165, "neighbours": {"Ge": {"O": {"number": 4.219, "median_distance_angstrom": 1.758}}, "O": {"Ge": {"number": 0.665, "median_distance_angstrom": 1.758}, "Ta": {"number": 0.559, "median_distance_angstrom": 1.954}, "Ti": {"number": 1.172, "median_distance_angstrom": 1.916}}, "Ta": {"O": {"number": 5.675, "median_distance_angstrom": 1.954}}, "Ti": {"O": {"number": 5.348, "median_distance_angstrom": 1.916}}}, "spectrum": {"note": "Near and below the gap it includes the defect states that so fast a quench leaves.", "photon_energy_ev": [3.4, 3.9, 4.4, 4.9, 5.4, 5.9, 6.4, 6.9, 7.4], "epsilon_2": [0.0, 0.0, 0.02, 0.633, 2.599, 4.182, 4.325, 4.229, 4.387]}, "notes_on_the_results": {"remarks": ["HSE06's highest filled and lowest empty levels at Γ, which may be a defect's, lie 4.23, 4.40, 4.50, 4.53 eV apart in the cells. It puts the six levels on each side of the gap 1.23 eV further apart, on average, than r²SCAN does.", "Tauc's line is fitted to the cells' mean r²SCAN spectrum of independent electrons, raised by that much, where α is 30,000 to 200,000 cm⁻¹. α first reaches 10,000 cm⁻¹ at 4.60 eV and 100,000 cm⁻¹ at 5.05 eV.", "The cells' own indices are 2.008, 2.071, 2.067, 2.045, and those cells' mean density is 4.677 g/cm³."]}, "run_times": ["melt and quench on the learned potential PET-MAD-S 1.6 (with VASP's single points, to correct its pressure), 6 runs (99 to 103 atoms): 8,231 to 14,584 s each on 4 vCPUs (AMD EPYC).", "r²SCAN+rVV10 relaxation in VASP, 6 runs (99 to 103 atoms): 879 to 3,944 s each on 16 vCPUs (AMD EPYC, Intel Xeon).", "r²SCAN response to a field in VASP, 4 runs (99 to 103 atoms): 1,158 to 2,937 s each on 16 vCPUs (AMD EPYC, Intel Xeon).", "r²SCAN response to a field in VASP (again, by damped steps, as the Born charges had missed their sum rule) (99 atoms): 3,376 s on 16 vCPUs (AMD EPYC).", "r²SCAN+rVV10 force constants in VASP, 4 runs (99 to 103 atoms): 1,302 to 1,564 s each on 16 vCPUs (AMD EPYC, Intel Xeon).", "r²SCAN+rVV10 elastic constants in VASP, 6 runs (99 to 103 atoms): 1,672 to 2,894 s each on 16 vCPUs (AMD EPYC, Intel Xeon).", "HSE06 levels in VASP, 4 runs (99 to 103 atoms): 210 to 535 s each on 16 vCPUs (AMD EPYC, Intel Xeon).", "r²SCAN optical spectrum in VASP, 4 runs (99 to 103 atoms): 688 to 1,228 s each on 16 vCPUs (AMD EPYC, Intel Xeon)."]}